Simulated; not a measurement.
{"formula": "CaCO3", "space_group": "R-3c", "property": "band gap under pressure", "method": {"name": "r²SCAN, from cells of slightly less and more volume with the shape and atoms relaxed, at 0 K", "program": "dft", "known_error": "In our tests of r²SCAN on nine mostly stiff crystals without moments, the gap's dE/d ln V was on average 1.0 eV from the measured one and its dE/dP 7 meV per GPa, though a soft crystal's error per GPa can be many times that."}, "notes": ["The remaining notes are on the crystal's structure and ground state.", "The gap in r²SCAN is typically 20 to 30% too narrow, by our tests."], "caution": "Some of these results are doubtful; see the notes after them.", "structure": {"cell": {"a": 5.003, "c": 16.97}, "sites": [["Ca", "6b", 0, 0, 0], ["C", "6a", 0, 0, 0.25], ["O", "18e", 0.2571, 0, 0.25]], "relaxed_in": "r²SCAN", "starting_structure": "a measured one from the Crystallography Open Database"}, "values": {"gap_slope_with_pressure_meV_per_GPa": 21.1, "gap_slope_with_log_volume_eV": -1.67, "least_direct_gap_slope_with_log_volume_eV": -0.78, "hydrostatic_bulk_modulus_GPa": 79.4}, "measured": ["The measured bulk modulus is 76.1 GPa, a Voigt–Reuss–Hill average, at room temperature, from elastic constants by Brillouin spectroscopy, on a single crystal (Chen et al., American Mineralogist, 2001).", "Crystals usually soften as they warm, so a modulus that is measured at room temperature tends to lie below the true one at 0 K.", "Measured: bulk modulus 76.8 GPa (calcite).", "Measured: bulk modulus 73.2 GPa (calcite).", "Measured: bulk modulus 69 GPa (calcite, 298 K)."], "ground_state": {"method": "r²SCAN", "program": "dft", "energy_above_hull_meV_per_atom": 0, "band_gap_eV": 5.8, "magnetic_order": "none"}, "notes_on_the_results": {"notes": ["With 2% less and more volume (steps of 0.02 in ln V), and the shape and atoms relaxed, the pressure changes by +1.66 and −1.52 GPa, which is a bulk modulus of 79.4 GPa. Each 1% of volume changes a by 0.18% and c by 0.64%.", "The r²SCAN gap changes by +31 meV when squeezed and by −36 meV when stretched, so dE/d ln V is −1.67 eV and dE/dP is 21.1 meV per GPa.", "The least direct gap changes by +15 meV when squeezed and by −16 meV when stretched, so its dE/d ln V is −0.78 eV and its dE/dP is 9.8 meV per GPa.", "A slope of under 1 eV in the volume is within the method's error, so even its sign is unsure."]}, "run_times": {"this_property": ["r²SCAN relaxation in a fixed cell, 5 runs (10 atoms, 320 k-points): from 4 s (1 step) to 8 s (2 steps) on 16 vCPUs, summing to 25 s.", "r²SCAN single point with band energies, 3 runs (10 atoms, 108 k-points, bands at 41 k-points): 5 s each on 4 vCPUs (AMD EPYC), summing to 15 s.", "Together these used 7.7 vCPU-minutes."]}}